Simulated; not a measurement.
{"formula": "La6MgSn2S14", "space_group": "P3", "property": "large polarons", "method": {"name": "r²SCAN, by Fröhlich's model and Feynman's solution of it, from the band masses, the Born charges and the vibrations at Γ", "program": "dft", "known_error": "In our tests on six simple semiconductors and halides, the electrons' coupling lay within 20% of the value that follows from measurements in five (listed by Devreese, arXiv:cond-mat/0004497) and was half of it in CuCl (whose measured phonon we took from memory), and holes, edges of d or f bands and compounds of Pb, Bi or Po weren't tested."}, "notes": ["Spin–orbit coupling is left out. Where an edge is made of the levels of Sn, other than s levels, it can change that carrier's mass severalfold, and the other values change with the mass.", "Masses are in electron masses, at the polar phonons' energy from each band edge, and α is the Fröhlich coupling. The model leaves out short-range forces, which can trap a carrier whatever its α.", "Here k is in the reciprocal vectors of the cell that is given.", "The remaining notes are on the crystal's structure and ground state.", "The gap in r²SCAN is typically 20 to 30% too narrow, by our tests."], "structure": {"cell": {"a": 10.38, "c": 6.04}, "sites": [["La", "3d", 0.1323, 0.3577, 0], ["La", "3d", 0.356, 0.2226, 0.4949], ["Mg", "1a", 0, 0, 0.7741], ["Sn", "1b", "1/3", "2/3", 0.4249], ["Sn", "1c", "2/3", "1/3", 0.9164], ["S", "1b", "1/3", "2/3", 0.8137], ["S", "1c", "2/3", "1/3", 0.3061], ["S", "3d", 0.0928, 0.5782, 0.2589], ["S", "3d", 0.0944, 0.2452, 0.5405], ["S", "3d", 0.2456, 0.1537, 0.0111], ["S", "3d", 0.5164, 0.0923, 0.7523]], "relaxed_in": "r²SCAN", "starting_structure": "a guess, made by putting other elements into another crystal's structure, and relaxing or resizing it with learned potentials"}, "values": {"electron_frohlich_coupling": null, "electron_polaron_binding_meV": null, "electron_polaron_mass_m_e": null, "hole_frohlich_coupling": 1.76, "hole_polaron_binding_meV": 59, "hole_polaron_mass_m_e": 1.1, "mean_longitudinal_polar_phonon_meV": 32}, "ground_state": {"method": "r²SCAN", "program": "dft", "energy_above_hull_meV_per_atom": 0, "magnetic_order": "none"}, "notes_on_the_results": {"notes": ["ε∞ is 6.45 and ε₀ is 17.7, and 1/ε∞ − 1/ε₀, as a mean over directions, is 0.0979. The longitudinal polar modes that screen most lie between 18 and 45 meV.", "Electrons, at a point near k = (0, 0, 0.36): the conductivity mass is 1.6, and α uses ⟨√m⟩² = 2.0. Summed over the polar modes, α is 2.78, and with a mean phonon of 33 meV the length √(ħ/2mω) is 7.7 Å. The polaron is bound by 95.1 meV, and its mass is 3.6. With the band's anisotropy, the coupling adds to the polaron's mass, to first order, as α = 4.13 would in a round band. By direction and band, the masses run from about 0.52 to 4.6 or more, so one mass stands for them only roughly. None of these numbers for the electrons counts as a value, since in r²SCAN another valley, or a flat stretch of the band, lies within 0.05 eV of their edge, and the model leaves that out.", "Holes, at Γ: the conductivity mass is 0.69, and α uses ⟨√m⟩² = 0.78. Summed over the polar modes, α is 1.76, and with a mean phonon of 33 meV the length √(ħ/2mω) is 12.2 Å. The polaron is bound by 59.1 meV, and its mass is 1.1. With the band's anisotropy, the coupling adds to the polaron's mass, to first order, as α = 2.42 would in a round band. By direction and band, the masses run from about 0.23 to 1.5 or more, so one mass stands for them only roughly.", "Each band within 0.12 eV of an edge is calculated out to 0.4 Å⁻¹ from it, and interpolated smoothly between the calculated directions. The conductivity mass is from the carriers' mean squared speed in those bands, by Boltzmann's weights. Their kT is set to two fifths of the phonons' energy, so that a parabolic band's current would be carried at that energy.", "For the coupling and the range of masses, a band is taken as a parabola in each direction, which understates α and the polaron's mass where it flattens further out. Where it doesn't reach the phonons' energy, the parabola is fitted where it comes nearest to that, and is rough. In the coupling, a split-off band counts by its Boltzmann factor at 300 K, or is left out if it's over 0.04 eV away and flat in some direction. A polaron's mass is the conductivity mass times the factor that Feynman's whole solution gives for the ellipsoid that best fits its band."]}, "run_times": {"this_property": ["r²SCAN DFPT Γ-point phonons, permittivity and Born charges with their ground state (23 atoms, 36 k-points, further k-points of its own for the field's response): 2.6 min on 16 vCPUs (Intel Xeon).", "r²SCAN single point with band energies, 4 runs (23 atoms, 24 k-points): from 13 s (bands at 21 k-points) to 2.5 min (bands at 134 k-points) on 16 vCPUs, summing to 4.2 min.", "r²SCAN single point with band energies, 2 runs (23 atoms, 24 k-points, bands at 1 k-point): 25 to 31 s each on 4 vCPUs (Intel Xeon).", "Together these used 1.9 vCPU-hours."]}}